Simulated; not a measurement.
{"formula": "C10H20O2", "space_group": "P2_1", "property": "spin–orbit splittings at the band edges", "method": {"name": "r²SCAN with spin–orbit coupling", "program": "dft", "known_error": "In our tests on 11 semiconductors with no atom heavier than tellurium, r²SCAN's split-off energies were typically 5% under the measured ones (in Carrier and Wei, arXiv:cond-mat/0403409), while its gaps are usually too narrow, and its spin splittings have had only one test against measurement (Sakano et al., arXiv:1205.3005)."}, "notes": ["The bands, and so the gap, were made self-consistent with spin–orbit coupling, with no atom moved.", "Coordinates of k are in the reciprocal axes of the conventional cell.", "The remaining notes are on the crystal's structure and ground state.", "In a crystal of molecules, the gap in r²SCAN+rVV10 was typically 35 to 45% narrower than by G₀W₀ in our tests."], "structure": {"cell": {"a": 8.284, "b": 6.473, "c": 9.412, "beta": 107.88}, "sites": [["C", "2a", -0.0076, -0.0008, 0.2245], ["C", "2a", 0.1143, 0.2138, 0.4527], ["C", "2a", 0.1562, 0.0764, 0.3369], ["C", "2a", 0.2509, 0.4103, 0.2362], ["C", "2a", 0.2762, 0.178, 0.2598], ["C", "2a", 0.3273, 0.0487, 0.8386], ["C", "2a", 0.3699, 0.5, 0.1569], ["C", "2a", 0.4155, 0.727, 0.7303], ["C", "2a", 0.4442, 0.9586, 0.7577], ["C", "2a", 0.4626, 0.1345, 0.3452], ["H", "2a", 0.017, 0.3862, 0.9764], ["H", "2a", 0.0765, 0.6277, 0.8429], ["H", "2a", 0.0455, 0.1269, 0.5152], ["H", "2a", 0.0347, 0.3432, 0.3982], ["H", "2a", 0.089, 0.4313, 0.7153], ["H", "2a", 0.0576, 0.6004, 0.1522], ["H", "2a", 0.2214, 0.9375, 0.3942], ["H", "2a", 0.1939, 0.0216, 0.7777], ["H", "2a", 0.2282, 0.2768, 0.5334], ["H", "2a", 0.2492, 0.1075, 0.1487], ["H", "2a", 0.2777, 0.4862, 0.3457], ["H", "2a", 0.284, 0.6987, 0.6625], ["H", "2a", 0.3461, 0.2153, 0.8548], ["H", "2a", 0.3521, 0.9774, 0.9488], ["H", "2a", 0.3389, 0.4305, 0.0453], ["H", "2a", 0.3465, 0.6665, 0.1412], ["H", "2a", 0.4164, 0.0337, 0.6481], ["H", "2a", 0.4326, 0.6499, 0.8379], ["H", "2a", 0.4811, 0.967, 0.3575], ["H", "2a", 0.4918, 0.1972, 0.4588], ["O", "2a", 0.0284, 0.8456, 0.1302], ["O", "2a", 0.0776, 0.4489, 0.1531]], "relaxed_in": "r²SCAN+rVV10", "starting_structure": "a measured one from the Crystallography Open Database"}, "values": {"r²SCAN_gap_without_the_coupling_eV": 6.14, "r²SCAN_gap_with_the_coupling_eV": 6.14, "valence_top_at": "near k = (0, 0.42, 0)", "conduction_bottom_at": "near k = (0, 0.38, 0.5)", "valence_spin_splitting_meV": 1, "conduction_spin_splitting_meV": 0}, "ground_state": {"method": "r²SCAN+rVV10", "program": "dft", "energy_above_hull_meV_per_atom": 76, "magnetic_order": "none"}, "notes_on_the_results": {"notes": ["Without the coupling, neither edge is a threefold level that lies clear of the other bands, so no split-off energy is given.", "Spins at the valence edge: the band's two branches lie 1.0 meV apart. The edge lies 0.081 Å⁻¹ from the zone-boundary point k = (0, 0.5, 0), where time reversal makes them meet, and 3.4 meV higher than the band there. That is more than the splitting, so the edge has been moved by something else, and no linear coefficient describes it.", "Spins at the conduction edge: the band's two branches lie within 1 meV of each other. The edge lies 0.121 Å⁻¹ from the zone-boundary point k = (0, 0.5, 0.5), where time reversal makes them meet, and 55 meV lower than the band there. That is more than the splitting, so the edge has been moved by something else, and no linear coefficient describes it.", "The remaining notes are on the crystal's structure and ground state.", "Its volume ends 8% smaller than in the measured structure from which it began. The calculation leaves out thermal and zero-point expansion."]}, "run_times": {"this_property": ["r²SCAN single point, 2 runs (64 atoms): 11 s (90 k-points) and 13 s (24 k-points) on 16 vCPUs.", "r²SCAN single point with band energies, 2 runs (64 atoms, 24 k-points): 12 s (bands at 43 k-points) and 34 s (bands at 63 k-points) on 16 vCPUs.", "r²SCAN+SOC single point with band energies (64 atoms, 24 k-points, with a search for the band edges over many further k-points): 2.2 min on 16 vCPUs (Intel Xeon).", "Together these used 54 vCPU-minutes."]}}